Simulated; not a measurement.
{"formula": "Cs4Tc6S13", "space_group": "C2/c", "property": "electric field gradients and quadrupole couplings", "method": {"name": "r²SCAN+rVV10", "program": "dft", "known_error": "In our tests on 74 crystals, 83 quadrupole couplings of various elements lay typically 10% from the measured ones, and within 25% four times in five, though small ones can be far off."}, "notes": ["The gradients are for atoms at rest. Vzz is the tensor's principal value of largest size. A coupling is the size of eQVzz/h, for the isotope's tabulated quadrupole moment Q (Stone, IAEA, INDC(NDS)-0833, 2021). A site's number counts its element's sites in the structure's order.", "The remaining notes are on the crystal's structure and ground state.", "The gap in r²SCAN+rVV10 is typically 20 to 30% too narrow, by our tests."], "caution": "Some of these results are doubtful; see the notes after them.", "structure": {"cell": {"a": 9.969, "b": 17.118, "c": 13.585, "beta": 100.73}, "sites": [["Cs", "8f", 0.203, 0.0196, 0.2775], ["Cs", "8f", 0.2191, 0.3782, 0.4188], ["Tc", "8f", 0.1331, 0.2159, 0.0786], ["Tc", "8f", 0.1421, 0.205, 0.8905], ["Tc", "8f", 0.1519, 0.3415, 0.9771], ["S", "4e", 0, 0.8607, 0.25], ["S", "8f", 0.0071, 0.4642, 0.9373], ["S", "8f", 0.0419, 0.1812, 0.3264], ["S", "8f", 0.0464, 0.2614, 0.5516], ["S", "8f", 0.1321, 0.0911, 0.9949], ["S", "8f", 0.1483, 0.3428, 0.1524], ["S", "8f", 0.1667, 0.3226, 0.8048]], "relaxed_in": "r²SCAN+rVV10", "starting_structure": "a calculated one from the Materials Project"}, "values": {"sites": {"Cs1": {"Vzz_1e21_V_per_m2": 9.77, "asymmetry": 0.94, "isotope": "133Cs", "quadrupole_coupling_size_MHz": 0.81, "highest_NQR_line_MHz": 0.157}, "Cs2": {"Vzz_1e21_V_per_m2": -8.55, "asymmetry": 0.17, "isotope": "133Cs", "quadrupole_coupling_size_MHz": 0.709, "highest_NQR_line_MHz": 0.151}, "Tc1": {"Vzz_1e21_V_per_m2": -4.51, "asymmetry": 0.59, "isotope": "99Tc", "quadrupole_coupling_size_MHz": 14.1, "highest_NQR_line_MHz": 2.28}, "Tc2": {"Vzz_1e21_V_per_m2": -4.04, "asymmetry": 0.29, "isotope": "99Tc", "quadrupole_coupling_size_MHz": 12.6, "highest_NQR_line_MHz": 2.08}, "Tc3": {"Vzz_1e21_V_per_m2": 1.25, "asymmetry": 0.54, "isotope": "99Tc", "quadrupole_coupling_size_MHz": 3.9, "highest_NQR_line_MHz": 0.635}, "S1": {"Vzz_1e21_V_per_m2": 10.7, "asymmetry": 0.91, "Vzz_axis": "at 28° to its shortest bond (to Tc)", "isotope": "33S", "quadrupole_coupling_size_MHz": 17.9, "highest_NQR_line_MHz": 10.1}, "S2": {"Vzz_1e21_V_per_m2": 24.7, "asymmetry": 0.61, "Vzz_axis": "towards a neighbouring S", "isotope": "33S", "quadrupole_coupling_size_MHz": 41.5, "highest_NQR_line_MHz": 22.0}, "S3": {"Vzz_1e21_V_per_m2": 23.5, "asymmetry": 0.64, "Vzz_axis": "towards a neighbouring S", "isotope": "33S", "quadrupole_coupling_size_MHz": 39.4, "highest_NQR_line_MHz": 21.0}, "S4": {"Vzz_1e21_V_per_m2": 1.36, "asymmetry": 0.2, "Vzz_axis": "at 80° to its shortest bond (to Tc)", "isotope": "33S", "quadrupole_coupling_size_MHz": 2.28, "highest_NQR_line_MHz": 1.15}, "S5": {"Vzz_1e21_V_per_m2": 0.76, "asymmetry": 0.79, "Vzz_axis": "at 53° to its shortest bond (to Tc)", "isotope": "33S", "quadrupole_coupling_size_MHz": 1.27, "highest_NQR_line_MHz": 0.699}, "S6": {"Vzz_1e21_V_per_m2": -1.15, "asymmetry": 0.24, "Vzz_axis": "at 69° to its shortest bond (to Tc)", "isotope": "33S", "quadrupole_coupling_size_MHz": 1.93, "highest_NQR_line_MHz": 0.976}, "S7": {"Vzz_1e21_V_per_m2": -1.25, "asymmetry": 0.49, "Vzz_axis": "at 17° to its shortest bond (to Tc)", "isotope": "33S", "quadrupole_coupling_size_MHz": 2.1, "highest_NQR_line_MHz": 1.09}}}, "ground_state": {"method": "r²SCAN+rVV10", "program": "dft", "energy_above_hull_meV_per_atom": 0, "magnetic_order": "none"}, "notes_on_the_results": {"notes": ["By Löwdin's projections, S1's p orbital along the axis of Vzz holds 1.39 electrons, and the two across it 1.64 each on average; S2's p orbital along the axis of Vzz holds 1.06 electrons, and the two across it 1.68 each on average; S3's p orbital along the axis of Vzz holds 1.06 electrons, and the two across it 1.66 each on average. These counts move charge from anions to cations, so they compare only between sites with like neighbours, and to about 0.03 electron. In our tests such counts followed large changes of a gradient, but not always those of about 10%.", "Where the asymmetry is near 1, Vzz's sign and axis say little."]}, "run_times": {"this_property": ["r²SCAN+rVV10 single point with electric field gradients (46 atoms, 45 k-points): 60 s on 16 vCPUs (AMD EPYC).", "r²SCAN+rVV10 single point (46 atoms, 45 k-points): 81 s on 16 vCPUs (AMD EPYC).", "Together these used 38 vCPU-minutes."]}}